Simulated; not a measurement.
{"series": "dissociative adsorption, as the site changes (reaction: SiHCl₃(g) → SiHCl₂* + Cl*; crystal: 4H-SiC; face: (0001) with bilayer steps; cover of the other sites: H)", "what_changes": "the site", "about": "These values are gathered from the members' own records, and the series may have further members that aren't given here. A pair of members is compared in the methods that have both. The methods disagree on it if two put it in opposite orders, each by more than any stated margin, and it's otherwise too close to tell if one is within that margin. Signs are counted likewise. A percentage is null where the mean size is within the margin. Agreement between methods doesn't show that they're right.", "quantities": [{"quantity": "the adsorption energy, in eV", "methods_and_checks": ["Plane-wave PAW DFT on slabs in the DFT code, with no zero-point terms. A learned potential proposed the structures, r²SCAN+rVV10 converged them, and any other method is a single point on those. This sort of step missed our check against measurements. Against 3 measured activation energies of hydrides' and HCl's sticking on Si(001) and Ge(001), with zero-point terms added and the lowest of our mechanisms for each, r²SCAN+rVV10 was off by 0.33 eV on average (98% of their mean size), and too low in each. On the same structures the error was 0.26 eV (77%) in HSE06-D3(BJ), 0.21 eV (62%) in rev-vdW-DF2, 0.19 eV (57%) in RPBE. An apparent activation energy of sticking is only a rough measure of the saddle's energy from the gas. RPBE has no dispersion term, so can put a state that dispersion binds, as it does a large adsorbed molecule, far too high. The methods' agreement is therefore also counted without it."], "members": [{"member": "at an atom of a step's edge and a top atom bonded to it (bare C and bare Si)", "r²SCAN+rVV10": -0.63, "HSE06-D3(BJ)": -0.81, "rev-vdW-DF2": -0.58, "RPBE": 0.17, "ωB97M-V": -0.75}, {"member": "at an atom of a step's edge and the lower terrace's nearest (bare C and bare Si)", "note": "Its own record lists a doubt. Its reaction energy is for the product in which SiHCl₂ goes to the C atom and Cl to the Si atom, and its other values are for a path on which SiHCl₂ goes to the Si atom and Cl to the C atom.", "r²SCAN+rVV10": -0.35, "HSE06-D3(BJ)": -0.72, "rev-vdW-DF2": -0.5, "RPBE": 0.47}], "agreement": {"margin": 0.03, "all methods but RPBE": {"on_each_member's_sign": {"agree": 2, "disagree": 0}, "on_each_pair's_order": {"agree": 1, "disagree": 0}}, "all methods": {"on_each_member's_sign": {"agree": 0, "disagree": 2}, "on_each_pair's_order": {"agree": 1, "disagree": 0}}, "HSE06-D3(BJ) against r²SCAN+rVV10": {"on_each_member's_sign": {"agree": 2, "disagree": 0}, "on_each_pair's_order": {"agree": 1, "disagree": 0}, "mean_difference": -0.275, "mean_absolute_difference_as_percent_of_the_mean_size": 56.1, "mean_absolute_difference_in_changes_between_members_as_percent_of_their_mean_size": 67.9}, "rev-vdW-DF2 against r²SCAN+rVV10": {"on_each_member's_sign": {"agree": 2, "disagree": 0}, "on_each_pair's_order": {"agree": 1, "disagree": 0}, "mean_difference": -0.05, "mean_absolute_difference_as_percent_of_the_mean_size": 20.4, "mean_absolute_difference_in_changes_between_members_as_percent_of_their_mean_size": 71.4}, "RPBE against r²SCAN+rVV10": {"on_each_member's_sign": {"agree": 0, "disagree": 2}, "on_each_pair's_order": {"agree": 1, "disagree": 0}, "mean_difference": 0.81, "mean_absolute_difference_as_percent_of_the_mean_size": 165.3, "mean_absolute_difference_in_changes_between_members_as_percent_of_their_mean_size": 7.1}}}, {"quantity": "the reaction energy, in eV", "methods_and_checks": ["Plane-wave PAW DFT on slabs in the DFT code, with no zero-point terms. A learned potential proposed the structures, r²SCAN+rVV10 converged them, and any other method is a single point on those. This sort of step missed our check against measurements. Against 3 measured activation energies of hydrides' and HCl's sticking on Si(001) and Ge(001), with zero-point terms added and the lowest of our mechanisms for each, r²SCAN+rVV10 was off by 0.33 eV on average (98% of their mean size), and too low in each. On the same structures the error was 0.26 eV (77%) in HSE06-D3(BJ), 0.21 eV (62%) in rev-vdW-DF2, 0.19 eV (57%) in RPBE. An apparent activation energy of sticking is only a rough measure of the saddle's energy from the gas. RPBE has no dispersion term, so can put a state that dispersion binds, as it does a large adsorbed molecule, far too high. The methods' agreement is therefore also counted without it."], "members": [{"member": "at an atom of a step's edge and a top atom bonded to it (bare C and bare Si)", "r²SCAN+rVV10": -2.61, "HSE06-D3(BJ)": -2.96, "rev-vdW-DF2": -2.47, "RPBE": -1.23, "ωB97M-V": -2.84}, {"member": "at an atom of a step's edge and the lower terrace's nearest (bare C and bare Si)", "note": "Its own record lists a doubt. Its reaction energy is for the product in which SiHCl₂ goes to the C atom and Cl to the Si atom, and its other values are for a path on which SiHCl₂ goes to the Si atom and Cl to the C atom.", "r²SCAN+rVV10": -2.63, "HSE06-D3(BJ)": -3.17, "rev-vdW-DF2": -2.64, "RPBE": -1.29}, {"member": "at two neighbouring atoms of a step's edge (bare C and bare C)", "r²SCAN+rVV10": -1.36, "HSE06-D3(BJ)": -1.94, "rev-vdW-DF2": -1.63, "RPBE": -0.2, "ωB97M-V": -1.99}], "agreement": {"margin": 0.03, "all methods but RPBE": {"on_each_member's_sign": {"agree": 3, "disagree": 0}, "on_each_pair's_order": {"agree": 2, "disagree": 0, "too_close_to_tell": 1}}, "all methods": {"on_each_member's_sign": {"agree": 3, "disagree": 0}, "on_each_pair's_order": {"agree": 2, "disagree": 0, "too_close_to_tell": 1}}, "HSE06-D3(BJ) against r²SCAN+rVV10": {"on_each_member's_sign": {"agree": 3, "disagree": 0}, "on_each_pair's_order": {"agree": 2, "disagree": 0, "too_close_to_tell": 1}, "mean_difference": -0.49, "mean_absolute_difference_as_percent_of_the_mean_size": 22.3, "mean_absolute_difference_in_changes_between_members_as_percent_of_their_mean_size": 18.1}, "rev-vdW-DF2 against r²SCAN+rVV10": {"on_each_member's_sign": {"agree": 3, "disagree": 0}, "on_each_pair's_order": {"agree": 2, "disagree": 0, "too_close_to_tell": 1}, "mean_difference": -0.0467, "mean_absolute_difference_as_percent_of_the_mean_size": 6.4, "mean_absolute_difference_in_changes_between_members_as_percent_of_their_mean_size": 32.3}, "ωB97M-V against r²SCAN+rVV10": {"on_each_member's_sign": {"agree": 2, "disagree": 0}, "on_each_pair's_order": {"agree": 1, "disagree": 0}, "mean_difference": -0.43, "mean_absolute_difference_as_percent_of_the_mean_size": 21.7, "mean_absolute_difference_in_changes_between_members_as_percent_of_their_mean_size": 32.0}, "RPBE against r²SCAN+rVV10": {"on_each_member's_sign": {"agree": 3, "disagree": 0}, "on_each_pair's_order": {"agree": 2, "disagree": 0, "too_close_to_tell": 1}, "mean_difference": 1.29, "mean_absolute_difference_as_percent_of_the_mean_size": 58.8, "mean_absolute_difference_in_changes_between_members_as_percent_of_their_mean_size": 17.3}}}]}